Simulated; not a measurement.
{"formula": "MnHBr4", "space_group": "P-1", "property": "band gap", "method": {"name": "HSE06, without phonons or spin–orbit coupling", "program": "dft", "known_error": "In our tests on 44 magnetic insulators of 3d metals, HSE06 missed the measured gap, mostly an edge of absorption, by 0.7 eV on average, and was usually too wide."}, "notes": ["HSE06's band edges were sought on its k-mesh, at points where the ground state's bands lie at or near their edges, and where its own levels pointed to a narrower gap. So a place that symmetry doesn't fix is usually taken from those bands, and is only rough.", "HSE06 can hold up moments and open a false gap in a compound that is really a metal, as many with one d electron or a mixed valence are.", "Coordinates of k are in the reciprocal axes of the conventional cell.", "The remaining notes are on the crystal's structure and ground state.", "r²SCAN+U+rVV10 can choose the wrong magnetic order, or give one to a crystal that really has none."], "caution": "The crystal's structure or ground state is in some doubt; see the notes after the results.", "structure": {"cell": {"a": 6.1, "b": 6.407, "c": 7.791, "alpha": 86.12, "beta": 86.53, "gamma": 87.37}, "sites": [["Mn", "2i", 0.0108, 0.2561, 0.377], ["H", "2i", 0.4524, 0.7819, 0.8556], ["Br", "2i", 0.2324, 0.4321, 0.63], ["Br", "2i", 0.2361, 0.9219, 0.3905], ["Br", "2i", 0.2491, 0.9183, 0.8743], ["Br", "2i", 0.2534, 0.4033, 0.1465]], "relaxed_in": "r²SCAN+U+rVV10 (U = 1.7 eV on Mn)", "starting_structure": "a calculated one from the Alexandria database"}, "values": {"band_gap_eV": 1.38, "gap_type": "indirect", "valence_top_at": "zone-boundary point k = (0, 0.5, 0)", "conduction_bottom_at": "zone-boundary point k = (0.5, 0.5, 0)", "least_direct_gap_eV": 1.57, "least_direct_gap_at": "near k = (0.23, 0.3, −0.08)", "sizes_of_the_largest_moments_within_atomic_spheres_μB": {"Mn": 3.92}}, "ground_state": {"method": "r²SCAN+U+rVV10", "program": "dft", "energy_above_hull_meV_per_atom": 62, "band_gap_eV": 0.59, "magnetic_order": "antiferromagnetic"}, "notes_on_the_results": {"notes": ["The remaining notes are on the crystal's structure and ground state.", "The crystal's relaxation began in space group C2/c with 12 atoms in the primitive cell, and didn't keep that symmetry.", "Against the structure on which the magnetic orders were first compared, the lowest one's relaxation strains the crystal by up to 19.3% and shifts atoms by up to 1.10 Å."]}, "run_times": {"this_property": ["HSE06 single point with band energies (12 atoms, 24 k-points, bands at 7 k-points, spin-polarised): 50 s on 16 vCPUs (Intel Xeon)."]}}